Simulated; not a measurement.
{"formula": "Zr4N3", "space_group": "C2/m", "property": "optical response and colour of a metal", "method": {"name": "r²SCAN", "program": "dft", "known_error": "In our tests on 21 metals, its reflectance near 633 nm missed the measured one by 4 percentage points in the median, but by 19 to 28 in copper, TiN and AuAl₂, and in an earlier test by 38 in VN."}, "notes": ["The spectrum is that of independent particles, without local fields or spin–orbit coupling. The free electrons' damping isn't calculated, but taken as 0.1 eV. The transitions between bands are smeared by 0.1 eV, and their lifetimes, which would smooth peaks and dips, are left out.", "A reflectance is a flat surface's at normal incidence, and the colour is that of its mirror reflection in daylight. They and ε are means over polarisations. The film is free-standing and has that mean ε, and the sunlight is AM1.5G. The sphere is far smaller than the wavelength, and a value for a range is a mean over photon energy. The dip is the lowest clear local minimum from 390 to 750 nm, and its place is only rough.", "The lowest plasmon is taken as the first energy at which ε₁ rises through zero with an ε₂ under 2, or under 5 if that zero is sharp. The strongest peak of energy loss can lie far higher. Over 8 eV ε₁ often grazes zero, so the plasmon can be many eV wide, and another zero could have counted. Its energy hasn't been tested against measurement."], "values": {"unscreened_plasma_energy_of_free_electrons_eV": 3.98, "least_unscreened_plasma_energy_over_polarisations_eV": 3.35, "polarisation_of_plasmon_and_onset": "in the direction in which the crystal conducts best", "lowest_plasmon_eV": 15.16, "interband_onset_eV": null, "reflectance_percent": {"450 nm": 59, "550 nm": 60, "633 nm": 58, "650 nm": 57}, "permittivity_at_633_nm": {"ε1": 0.1, "ε2": 26}, "dip_in_reflectance": {"wavelength_nm": 700, "reflectance_percent": 55}, "interband_ε2": {"0.5 eV": 40, "0.75 eV": 38, "1 eV": 35, "1.25 eV": 32, "1.5 eV": 26, "2 eV": 26, "3 eV": 10, "5 eV": 4.6}, "colour_CIELAB": {"L*": 82, "a*": -1, "b*": 1, "C*": 2}, "sunlight_absorbed_by_an_opaque_piece_percent": 40, "daylight_through_a_10_nm_film_percent": 19, "width_of_hyperbolic_range_eV": 0.0, "absorption_of_a_small_sphere_in_water_um2_per_um3": {"400 to 700 nm": 16, "700 to 1350 nm": 4.9}, "mean_interband_ε2_from_800_to_2500_nm": 34}, "structure": {"cell": {"a": 10.785, "b": 3.262, "c": 5.615, "beta": 100.8}, "sites": [["Zr", "4i", 0.132, 0, 0.3681], ["Zr", "4i", 0.3735, 0, 0.1187], ["N", "2a", 0, 0, 0], ["N", "4i", 0.249, 0, 0.7534]], "relaxed_in": "r²SCAN", "starting_structure": "a calculated one from the Open Quantum Materials Database"}, "ground_state": {"method": "r²SCAN", "program": "dft", "energy_above_hull_meV_per_atom": 1, "magnetic_order": "none"}, "notes_on_the_results": {"notes": ["The free electrons' plasma energy is 3.98 eV (4.3 nearly perpendicular to the ab plane, 4.2 along b and 3.3 at 3° from a). The plasmon is given for light polarised in the direction in which the crystal conducts best. That polarisation's ε₁ first rises through zero at 0.72 eV, but with an ε₂ of 44 that is too damped to count as a plasmon. The lowest zero that is sharp, or has little loss, is the plasmon at 15.16 eV.", "Up to 8 eV, the mean ε₂ of the transitions between bands has local peaks of 42 at 0.6 eV and 7.0 at 6.0 eV. For light polarised in the direction in which the crystal conducts best, the ε₂ of the transitions between bands is already over 1 at 0.3 eV, the lowest energy that is looked at, so no onset is given. A clear window, in which it stays under 1 just above the plasmon, is looked for only where the plasmon lies under 5 eV.", "At 633 nm, by axis, ε is −0.56 + 25i along b, −0.17 + 28i at 22° from c and 1.0 + 26i at 33° from a.", "Between 0.5 and 5 eV, a small sphere of it in water absorbs with its most prominent peak at 3.97 eV, where its cross-section for each volume is 69 μm² per μm³ and ε is −2.3 + 4.5i for the polarisation that absorbs most. The sphere's plasmon needs ε₁ near −3.5 and a small ε₂.", "From 0.48 eV to 1.69 eV, ε₁ is negative for one polarisation and positive for another, and that is the widest of several such stretches. But to count as hyperbolic it has to be larger in size than ε₂ in both, and no such range is 0.05 eV wide. Within that stretch it comes nearest at 1.44 eV, where ε is −3.9 + 26i along b and 4.2 + 30i at 6° from a."]}, "run_times": {"this_property": ["r²SCAN single point with independent-particle optics (7 atoms, 648 k-points, 51 empty bands): 56 min on 4 vCPUs (AMD EPYC)."]}}